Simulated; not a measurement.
{"property": "migration barrier of a dopant or an impurity", "host": "GaSb", "host_structure": "zinc-blende", "guest": "Mn", "defect": "interstitial Mn", "charge": 2, "unpaired_electrons": 5, "choice_of_charge": "A rough first look in r²SCAN tried the charges +2, +1 and 0, and set aside 0, for which it had no lowest form that held its carriers. This one was taken as the lowest of the rest over part of the gap. It needn't be the stable one at a given Fermi level.", "definition": "The highest point of the lowest path that was found on which the guest can travel without end in at least one direction, counted from the defect's lowest form (a form is a relaxed local minimum), at a fixed charge and spin. As for diffusion in equilibrium, the path needn't pass through that form, though a guest that starts there has to get out of it first. The guest may take a host atom's site while that atom stays beside it (within 3.3 Å for the lowest form, unless the path has a lower one, and about 4.7 Å on the way, or 0.3 Å more in the larger cell). It leaves out the energy to form the defect, and any trapping at others.", "method": "Plane-wave PAW DFT in our DFT code, on the host's r²SCAN lattice, with the supercell fixed and all atoms free. Forms were relaxed from many starts and joined by climbing-image elastic bands, in r²SCAN at 420 eV, in 64 sites with 2×2×2 k-points. The search then went on from its low forms and hops in 128 sites with one mean-value k-point. In all it took 50 relaxations and 10 bands in r²SCAN. r²SCAN's barrier is from single points on the deciding structures, at 520 eV with 2×2×2 k-points. HSE06's adds to each of those the change from r²SCAN to HSE06 in the 64-site cell, where both relaxed the forms and the bands. HSE06 had no search of its own. The number of unpaired electrons was held, and a path on which it changes could be lower. A charged cell has a uniform background, and no correction, which would nearly cancel in a barrier. There is no zero-point, thermal, spin–orbit or added dispersion term.", "known_errors": "Against measured barriers of interstitials, r²SCAN missed 13 in covalent semiconductors, mostly silicon, by 0.11 eV on average (at worst 0.75 too low); 5 of H, Li and He in TiO₂, SnO₂ and In₂O₃ by 0.42 eV on average (at worst 1.15 too low); and 10 loosely measured ones, most in nitrides, by 0.43 eV on average (at worst 1.15 too low). HSE06 did about as well. None was of a halogen or in HfO₂, ZrO₂ or Al₂O₃, and a measured barrier can include trapping or be along a harder direction. The search can miss a lower form or path. A second one, with other random starts and twice the effort, moved 3 of 97 barriers by over 0.1 eV. VASP, on the same structures, came within 0.02 eV of 18 r²SCAN barriers of closed-shell defects in hosts with a gap, on average, and 0.11 at worst.", "migration_barrier_eV": {"r2SCAN": 0.41, "HSE06": 0.51}, "r2SCAN_barrier_is_for_travel": "in all three dimensions", "directions": {"about": "These are r²SCAN's as relaxed, and those by extent count from form A. Directions and planes are in the conventional cell, and stand for their equivalents, which together may span more dimensions than one path does. All but the lowest had a lighter search, and so are upper bounds.", "r2SCAN_barriers_by_extent_of_travel_eV": {"in all three dimensions": 0.38}}, "path": {"about": "Structures and energies here are r²SCAN's as relaxed, before the final single points, and energies count from form A. A letter stands for all of a form's copies by symmetry, and a hop may be taken either way. Up to five of the lowest forms are listed, with those on the path. Other atoms than those named may lie well off their sites.", "forms": {"A": {"r2SCAN_energy_eV": 0.0, "is": "Mn between the sites. Nearest to the guest are 4 Ga at 2.75 to 2.78 Å and 6 Sb at 3.07 to 3.11 Å."}, "B": {"r2SCAN_energy_eV": 0.05, "is": "Mn between the sites. Nearest to the guest are 4 Sb at 2.74 to 2.75 Å and 6 Ga at 3.12 to 3.13 Å."}}, "hops": [{"hop": 1, "between": ["A", "B"], "largest_moves": "Mn by 2.7 Å", "r2SCAN_energies_along_it_eV": [0.0, 0.1, 0.28, 0.38, 0.22, 0.05], "is_the_highest": true}], "a_sequence_of_hops_that_repeats": [1, 1], "at_the_highest_saddle": "Nearest to the guest are 3 Sb at 2.67 to 2.68 Å and 3 Ga at 2.69 to 2.72 Å."}, "r2SCAN_as_relaxed_by_sites_in_the_supercell_eV": {"64": 0.41, "128": 0.38, "64, for the larger cell's form and saddle": 0.41}, "structures": {"about": "The cells are the host's r²SCAN ones. The atoms are those within 4.5 Å of the guest, in Å from it, as r²SCAN relaxed them. The saddle needn't lie beside the lowest form.", "space_group": "F-43m (216)", "conventional_cell_ang": [[6.132, 0.0, 0.0], [0.0, 6.132, 0.0], [0.0, 0.0, 6.132]], "supercell_ang": [[0.0, 12.265, 12.265], [12.265, 0.0, 12.265], [12.265, 12.265, 0.0]], "lowest_form": ["Mn 0.00 0.00 0.00", "Ga -1.58 -1.60 -1.58", "Ga -1.57 1.59 1.61", "Ga 1.62 1.60 -1.57", "Ga 1.61 -1.59 1.62", "Sb 0.01 0.01 -3.07", "Sb -3.08 0.00 0.02", "Sb 0.01 -3.09 0.02", "Sb 0.01 3.09 0.01", "Sb 3.11 0.00 0.02", "Sb 0.01 0.00 3.11"], "highest_saddle": ["Mn 0.00 0.00 0.00", "Sb 0.94 -0.91 -2.33", "Sb 0.94 2.33 0.91", "Sb -2.33 -0.93 0.93", "Ga -0.67 -2.51 -0.68", "Ga -0.67 0.68 2.51", "Ga 2.54 0.69 -0.69", "Sb -2.16 2.17 -2.17", "Ga -3.77 0.67 -0.67", "Ga -0.66 0.68 -3.78", "Ga -0.66 3.78 -0.68", "Sb 0.89 -3.96 0.89", "Sb 0.89 -0.89 3.96", "Sb 3.97 -0.89 0.89", "Ga 2.42 -2.41 2.41"]}, "warnings_in_any_run_including_those_set_aside": {"cutoff_below_recommended": "The cutoff of 420 eV is below the recommended 500 eV.", "changed_orbitals": "An atom's p, d or f electrons moved to other orbitals or atoms between two SCF runs.", "neb_end_point": "The last end point is roughly 0.004 eV above its minimum, with a residual force of 0.0387 eV/Å, so the barrier from this end point is underestimated."}, "run_times": ["a first look at one charge, with several r²SCAN relaxations side by side, in our DFT code (65 atoms): 2,654 s on 16 vCPUs (AMD EPYC).", "a stretch of the search, which is many r²SCAN relaxations and elastic bands, in our DFT code, 2 runs (65 to 129 atoms): 1,422 to 5,697 s each on 32 vCPUs (AMD EPYC).", "r²SCAN single point, in our DFT code, 2 runs (65 atoms): 104 to 107 s each on 16 vCPUs (AMD EPYC).", "r²SCAN single point, at the higher cutoff and on the finer mesh, in our DFT code, 3 runs (129 atoms): 437 to 488 s each on 16 vCPUs (AMD EPYC).", "relaxations in r²SCAN and then in HSE06, in our DFT code, 2 runs (65 atoms): 1,031 to 1,071 s each on 16 vCPUs (AMD EPYC).", "elastic bands in r²SCAN and then in HSE06, with their ends' relaxations, in our DFT code (65 atoms): 1,676 s on 32 vCPUs (AMD EPYC).", "HSE06 single point, in our DFT code (65 atoms): 787 s on 16 vCPUs (AMD EPYC)."]}